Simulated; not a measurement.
{"material": "amorphous Si₀.₆Al₀.₄O₁.₈ on monolayer MoSe₂", "family": "amorphous insulators on monolayer channels", "design": {"channel": "MoSe2", "host": "Si", "guest": "Al", "share": 0.4, "nitrogen": 0}, "what": "one periodic stack of amorphous Si₀.₆Al₀.₄O₁.₈ and monolayer MoSe₂, with two interfaces", "formula": "Al20Mo12H8O94Se24Si30", "method": "A stack is periodic, with one perfect trigonal prismatic sheet of 12 formula units between the two faces of a film of the insulator. The film was melted and quenched alone by the learned potential PET-MAD, with every mass set to 25 u, and four hydrogens on each face, which extra anions balance (two H₂O in an oxide). Restraints kept it within 21 Å, the anions apart, and each hydrogen on an anion near its face. That potential, with D3's dispersion, laid the sheet on the film and set the stack's height. Then r²SCAN+rVV10 relaxed its atoms for up to about eight steps at Γ, and r²SCAN at one other k-point lined up the sheet and the film's middle by the potentials at their atoms. The insulator's edges are medians over 6 cells of the glass alone, which PET-MAD quenched and r²SCAN relaxed. They are from PBE0 with 1/ε∞ of exact exchange, in one snapshot of PET-MAD's zero-point and 300 K vibrations. The sheet is cut from the 2H crystal, as r²SCAN+rVV10 relaxes that. Its edges are the free sheet's in HSE06, each moved as spin–orbit coupling moves r²SCAN's. The code is our DFT code, but for the crystal, the spin–orbit shifts and the glass's ε∞, which are VASP's.", "check_against_measurements": {"summary": "This method failed its check, against 20 barriers for holes by photoemission on MoS₂ and WS₂ of one or more layers. A change of insulator was 1.31 eV off (root mean square), where 0.5 was allowed and predicting no change gives 1.28. The values were 1.0 eV off, and the worst, one each of TiO₂ and ZnO, 2.5 eV. Three changes of channel on silica were 0.95 eV off, against 0.57. Six conduction edges by internal photoemission were from 0.4 eV too low to 1.4 eV too high. These figures are from before hydrogen was tethered to the anions in the melt. The channel's gap, which the barrier for electrons subtracts, is unchecked, as are the density, the permittivity and the bonds.", "properties": {}}, "caveats": ["The barriers rest on the dipoles of the film's faces, which the potential and the assumed amount of hydrogen set, and the standard errors leave that out. The potential feels no long-range field, and nothing keeps a film unpolarised. So a stack's barriers are for the film's middle, between faces whose own can differ by 2 eV. An insulator that is grown on a sheet may meet it quite differently, and its screening of the sheet's gap isn't included.", "A stack has a gap if r²SCAN gives it over 0.3 eV at its one k-point. The others are averaged in, and the mean is unsound if they are the majority.", "By our own rule, a cell is partly crystallised if its cations' strongest Bragg peak is over half a perfect crystal's. Glassy ones have 0.15 to 0.4 of it, and some lie between.", "The hybrid's gaps of these glasses can miss those of real films by about 2 eV either way. Silica's is 9.9 eV against a measured 8.9 (Afanas'ev and Stesmans, 2000).", "The quick quench leaves defects in some films, such as molecules of water, or silicon with under four anions."], "this_stack": {"electron_barrier_ev": 1.656, "hole_barrier_ev": 5.253, "r2scan_gap_at_one_k_point_ev": 1.994}, "mean_of_all_stacks": {"electron_barrier_ev": 2.117, "hole_barrier_ev": 4.793, "percent_with_a_gap": 100.0}, "partly_crystallised": false, "strongest_bragg_peak_of_the_cations": 0.236, "closest_pair_across_without_hydrogen": {"atoms": "Se–Al", "angstrom": 2.69}, "hydrogens_on_no_anion": 0, "oxygens_with_two_or_more_hydrogens": 1, "silicons_with_under_four_anions": 0, "quench_ps": 13.8, "structure_from_learned_potential": {"lattice_angstrom": [[11.46, 0.0, 0.0], [-5.73, 9.924, 0.0], [0.0, 0.0, 26.835]], "sites_fractional": [["Mo", 0.1688, 0.6522, 0.0589], ["Se", 0.8362, 0.3176, 0.9973], ["Se", 0.8352, 0.3182, 0.1208], ["Mo", 0.3365, 0.9849, 0.0583], ["Se", 0.0023, 0.651, 0.9967], ["Se", 0.0016, 0.6522, 0.1198], ["Mo", 0.1698, 0.1511, 0.0583], ["Se", 0.8333, 0.8179, 0.9974], ["Se", 0.8363, 0.8187, 0.1211], ["Mo", 0.3347, 0.4836, 0.0602], ["Se", 0.0019, 0.1509, 0.9968], ["Se", 0.0045, 0.1518, 0.1203], ["Mo", 0.5023, 0.8181, 0.0602], ["Se", 0.1696, 0.4847, 0.9976], ["Se", 0.1676, 0.4863, 0.1209], ["Mo", 0.5025, 0.3176, 0.0586], ["Se", 0.1691, 0.9845, 0.9964], ["Se", 0.1685, 0.9828, 0.1188], ["Mo", 0.6688, 0.6519, 0.0599], ["Se", 0.3358, 0.319, 0.9971], ["Se", 0.336, 0.3162, 0.1206], ["Mo", 0.8353, 0.9843, 0.0594], ["Se", 0.5002, 0.6494, 1.0], ["Se", 0.5018, 0.6513, 0.1221], ["Mo", 0.6693, 0.1514, 0.0591], ["Se", 0.337, 0.8173, 0.9972], ["Se", 0.3346, 0.8191, 0.1211], ["Mo", 0.8357, 0.4845, 0.0586], ["Se", 0.5035, 0.1519, 0.9968], ["Se", 0.5026, 0.1513, 0.1202], ["Mo", 0.001, 0.8174, 0.0581], ["Se", 0.6687, 0.486, 0.9974], ["Se", 0.669, 0.4844, 0.1199], ["Mo", 0.0024, 0.3184, 0.0592], ["Se", 0.6683, 0.9833, 0.998], ["Se", 0.6696, 0.9855, 0.1213], ["O", 0.9743, 0.1639, 0.5781], ["Si", 0.7431, 0.2987, 0.5351], ["Si", 0.4286, 0.1264, 0.6953], ["Si", 0.989, 0.1264, 0.4365], ["O", 0.7056, 0.5981, 0.5814], ["O", 0.4882, 0.7124, 0.422], ["O", 0.6367, 0.4296, 0.7516], ["O", 0.888, 0.695, 0.5006], ["Al", 0.2014, 0.7986, 0.4707], ["O", 0.3976, 0.1308, 0.6355], ["Al", 0.0656, 0.1068, 0.6107], ["Si", 0.9374, 0.0564, 0.7161], ["O", 0.1775, 0.0999, 0.8341], ["O", 0.6562, 0.052, 0.7859], ["Si", 0.8739, 0.3687, 0.338], ["O", 0.0447, 0.5934, 0.6443], ["O", 0.9184, 0.2169, 0.4537], ["O", 0.0345, 0.7463, 0.7175], ["O", 0.5586, 0.4092, 0.5059], ["O", 0.6535, 0.0826, 0.2432], ["O", 0.3345, 0.1458, 0.733], ["O", 0.6134, 0.7724, 0.2322], ["Si", 0.5082, 0.6631, 0.8422], ["Al", 0.9824, 0.3994, 0.4299], ["O", 0.9804, 0.7791, 0.6231], ["Si", 0.3975, 0.6222, 0.6967], ["Si", 0.4755, 0.0945, 0.5925], ["Si", 0.2442, 0.0217, 0.2507], ["Si", 0.6619, 0.7905, 0.5339], ["O", 0.5461, 0.6703, 0.7202], ["O", 0.5448, 0.7171, 0.9001], ["O", 0.1474, 0.4598, 0.4483], ["O", 0.8677, 0.9998, 0.8316], ["O", 0.123, 0.7281, 0.4137], ["O", 0.0831, 0.3479, 0.7957], ["Si", 0.7733, 0.5231, 0.2725], ["Si", 0.9573, 0.3168, 0.7614], ["Al", 0.087, 0.1745, 0.2258], ["Si", 0.9292, 0.7147, 0.7643], ["O", 0.8022, 0.4681, 0.5334], ["O", 0.2838, 0.6771, 0.3611], ["O", 0.3536, 0.4343, 0.4756], ["O", 0.1017, 0.0122, 0.5635], ["O", 0.1657, 0.3477, 0.2269], ["O", 0.6108, 0.3501, 0.834], ["Al", 0.5567, 0.5722, 0.6148], ["O", 0.0928, 0.7031, 0.316], ["O", 0.8135, 0.2935, 0.3911], ["Al", 0.258, 0.4527, 0.7915], ["O", 0.7375, 0.8234, 0.4006], ["O", 0.6005, 0.5598, 0.3982], ["O", 0.1531, 0.42, 0.5861], ["O", 0.9623, 0.0209, 0.6612], ["O", 0.7131, 0.7481, 0.6516], ["O", 0.6793, 0.3965, 0.2364], ["O", 0.9077, 0.1776, 0.7284], ["Al", 0.5204, 0.4245, 0.7983], ["O", 0.4959, 0.6586, 0.327], ["Al", 0.9752, 0.8909, 0.5115], ["O", 0.3438, 0.3506, 0.7857], ["O", 0.6977, 0.5995, 0.2933], ["O", 0.8079, 0.4546, 0.3194], ["O", 0.781, 0.918, 0.7326], ["O", 0.3181, 0.4685, 0.3829], ["O", 0.6548, 0.6797, 0.4872], ["O", 0.9618, 0.0027, 0.4708], ["O", 0.9948, 0.4391, 0.723], ["Si", 0.7558, 0.9601, 0.3764], ["Al", 0.7242, 0.9412, 0.798], ["O", 0.1019, 0.6738, 0.5161], ["O", 0.8013, 0.4603, 0.6764], ["O", 0.9115, 0.0717, 0.3825], ["O", 0.5311, 0.1328, 0.3177], ["Al", 0.7469, 0.1699, 0.4371], ["O", 0.4298, 0.9857, 0.7072], ["Al", 0.7082, 0.5574, 0.5194], ["O", 0.5673, 0.4586, 0.6591], ["O", 0.1492, 0.6436, 0.2259], ["O", 0.2286, 0.84, 0.6478], ["O", 0.2103, 0.2518, 0.6323], ["O", 0.3721, 0.8652, 0.4646], ["Si", 0.3862, 0.6265, 0.3719], ["O", 0.8815, 0.2673, 0.3005], ["Si", 0.9876, 0.3071, 0.5858], ["Al", 0.8027, 0.1105, 0.2705], ["O", 0.824, 0.8519, 0.5529], ["O", 0.9811, 0.8333, 0.8032], ["Si", 0.0696, 0.7418, 0.6593], ["O", 0.4809, 0.9636, 0.6137], ["O", 0.3978, 0.7532, 0.6753], ["O", 0.1532, 0.9264, 0.4898], ["O", 0.6315, 0.8899, 0.5023], ["O", 0.9129, 0.629, 0.2449], ["O", 0.1922, 0.1083, 0.2196], ["O", 0.9233, 0.3292, 0.6364], ["O", 0.5776, 0.7969, 0.8081], ["Al", 0.8268, 0.7544, 0.6073], ["O", 0.6247, 0.2206, 0.5771], ["Si", 0.9388, 0.4531, 0.67], ["Si", 0.7073, 0.7559, 0.7115], ["O", 0.8912, 0.5754, 0.7916], ["O", 0.4648, 0.3596, 0.3262], ["Al", 0.7596, 0.4154, 0.7928], ["Al", 0.2364, 0.1698, 0.7765], ["Al", 0.0118, 0.9926, 0.8176], ["Al", 0.5192, 0.8723, 0.4556], ["Si", 0.6252, 0.6878, 0.4276], ["Si", 0.9474, 0.5865, 0.5015], ["O", 0.3825, 0.53, 0.6453], ["O", 0.9185, 0.4933, 0.4544], ["Si", 0.6449, 0.403, 0.691], ["Si", 0.2386, 0.0512, 0.5296], ["O", 0.6796, 0.2145, 0.4848], ["O", 0.5864, 0.2415, 0.6958], ["O", 0.8176, 0.2987, 0.7884], ["O", 0.5761, 0.5721, 0.8288], ["Si", 0.5094, 0.0337, 0.2701], ["Si", 0.2725, 0.3996, 0.6099], ["O", 0.3665, 0.0409, 0.5473], ["Al", 0.5625, 0.5284, 0.3342], ["O", 0.1361, 0.8638, 0.2407], ["Si", 0.2377, 0.3953, 0.4345], ["O", 0.2989, 0.2056, 0.5122], ["O", 0.1464, 0.2334, 0.4262], ["Si", 0.131, 0.6536, 0.3655], ["O", 0.6578, 0.0005, 0.4128], ["Si", 0.4058, 0.3654, 0.5151], ["O", 0.9228, 0.0892, 0.2415], ["O", 0.0588, 0.0769, 0.7526], ["Si", 0.3817, 0.8791, 0.6605], ["O", 0.2824, 0.5306, 0.7335], ["O", 0.3474, 0.5719, 0.8366], ["Al", 0.426, 0.1994, 0.3202], ["Si", 0.0737, 0.7091, 0.2566], ["O", 0.2628, 0.0754, 0.3076], ["O", 0.0261, 0.4822, 0.3648], ["O", 0.398, 0.4246, 0.5711], ["Al", 0.5625, 0.8128, 0.2857], ["O", 0.7909, 0.6962, 0.737], ["O", 0.3945, 0.0447, 0.235], ["O", 0.4552, 0.8773, 0.286], ["O", 0.5553, 0.7025, 0.5748], ["O", 0.892, 0.3178, 0.5435], ["O", 0.7139, 0.9529, 0.3183], ["H", 0.1271, 0.5517, 0.2317], ["H", 0.6618, 0.4154, 0.203], ["H", 0.261, 0.3967, 0.221], ["H", 0.6678, 0.7307, 0.2359], ["H", 0.5799, 0.0226, 0.7635], ["H", 0.6103, 0.3483, 0.8698], ["H", 0.7173, 0.1557, 0.7856], ["H", 0.6385, 0.7819, 0.9048]]}, "structure_after_r2scan": {"lattice_angstrom": [[11.46, 0.0, 0.0], [-5.73, 9.924, 0.0], [0.0, 0.0, 26.835]], "sites_fractional": [["Mo", 0.2427, 0.6579, 0.0579], ["Se", 0.9088, 0.3227, 0.996], ["Se", 0.9086, 0.3235, 0.1207], ["Mo", 0.409, 0.9895, 0.0583], ["Se", 0.0752, 0.6567, 0.9959], ["Se", 0.0751, 0.657, 0.1194], ["Mo", 0.2427, 0.1562, 0.0584], ["Se", 0.9076, 0.8234, 0.9963], ["Se", 0.9092, 0.8233, 0.1211], ["Mo", 0.4083, 0.4886, 0.0582], ["Se", 0.0744, 0.1562, 0.9972], ["Se", 0.0745, 0.1579, 0.1193], ["Mo", 0.5744, 0.8223, 0.059], ["Se", 0.2426, 0.4907, 0.9959], ["Se", 0.2432, 0.4927, 0.1198], ["Mo", 0.5742, 0.3221, 0.0581], ["Se", 0.2423, 0.99, 0.9961], ["Se", 0.2424, 0.9885, 0.1194], ["Mo", 0.7433, 0.6571, 0.059], ["Se", 0.4078, 0.3222, 0.996], ["Se", 0.4082, 0.3222, 0.1206], ["Mo", 0.9063, 0.9881, 0.0588], ["Se", 0.5773, 0.6555, 0.9979], ["Se", 0.5746, 0.6547, 0.1206], ["Mo", 0.7424, 0.1564, 0.0584], ["Se", 0.4094, 0.8239, 0.9965], ["Se", 0.408, 0.8231, 0.121], ["Mo", 0.9091, 0.489, 0.0579], ["Se", 0.5756, 0.1562, 0.9963], ["Se", 0.5755, 0.1563, 0.1203], ["Mo", 0.0745, 0.8234, 0.0578], ["Se", 0.7417, 0.4898, 0.9965], ["Se", 0.7425, 0.4888, 0.1193], ["Mo", 0.0754, 0.3255, 0.0583], ["Se", 0.7407, 0.9882, 0.9966], ["Se", 0.7401, 0.9889, 0.1209], ["O", 0.9545, 0.1635, 0.5797], ["Si", 0.7261, 0.2975, 0.5345], ["Si", 0.4107, 0.127, 0.6955], ["Si", 0.9746, 0.1269, 0.4373], ["O", 0.6883, 0.5977, 0.582], ["O", 0.4735, 0.7121, 0.4215], ["O", 0.6125, 0.4308, 0.7536], ["O", 0.8707, 0.6936, 0.5007], ["Al", 0.1868, 0.797, 0.4725], ["O", 0.3828, 0.1327, 0.6356], ["Al", 0.0461, 0.106, 0.6116], ["Si", 0.914, 0.0543, 0.7163], ["O", 0.1586, 0.0966, 0.8328], ["O", 0.632, 0.0475, 0.7869], ["Si", 0.8624, 0.3664, 0.3372], ["O", 0.0242, 0.5951, 0.6456], ["O", 0.9028, 0.2163, 0.4545], ["O", 0.0133, 0.7474, 0.7189], ["O", 0.5414, 0.4078, 0.5068], ["O", 0.6478, 0.081, 0.2424], ["O", 0.3122, 0.1428, 0.732], ["O", 0.598, 0.7719, 0.2316], ["Si", 0.4758, 0.6587, 0.8444], ["Al", 0.9674, 0.3994, 0.4298], ["O", 0.9603, 0.7807, 0.6244], ["Si", 0.3748, 0.6192, 0.696], ["Si", 0.4585, 0.0939, 0.5926], ["Si", 0.2387, 0.0161, 0.2486], ["Si", 0.6443, 0.789, 0.5331], ["O", 0.5227, 0.6695, 0.7208], ["O", 0.4837, 0.7059, 0.9023], ["O", 0.1313, 0.4594, 0.4493], ["O", 0.8508, 0.0072, 0.8297], ["O", 0.109, 0.724, 0.416], ["O", 0.0581, 0.342, 0.7948], ["Si", 0.7644, 0.524, 0.2723], ["Si", 0.9321, 0.3134, 0.7611], ["Al", 0.0794, 0.1659, 0.2196], ["Si", 0.9053, 0.7133, 0.7649], ["O", 0.7849, 0.4671, 0.5337], ["O", 0.2701, 0.6777, 0.3609], ["O", 0.3392, 0.4357, 0.4755], ["O", 0.0844, 0.0129, 0.5645], ["O", 0.1586, 0.3384, 0.2261], ["O", 0.5893, 0.3498, 0.8356], ["Al", 0.5383, 0.5725, 0.6147], ["O", 0.074, 0.7064, 0.3193], ["O", 0.8015, 0.2924, 0.3906], ["Al", 0.2322, 0.4472, 0.789], ["O", 0.7242, 0.8238, 0.4014], ["O", 0.5867, 0.5596, 0.3977], ["O", 0.1341, 0.4196, 0.5863], ["O", 0.9399, 0.0185, 0.6614], ["O", 0.6899, 0.7468, 0.6517], ["O", 0.6621, 0.4, 0.2368], ["O", 0.8827, 0.175, 0.7275], ["Al", 0.4964, 0.423, 0.8016], ["O", 0.4842, 0.6589, 0.3269], ["Al", 0.9581, 0.8889, 0.5117], ["O", 0.3214, 0.3481, 0.7854], ["O", 0.6942, 0.6042, 0.2948], ["O", 0.7964, 0.4523, 0.3191], ["O", 0.7582, 0.916, 0.7329], ["O", 0.3019, 0.4684, 0.3829], ["O", 0.6381, 0.6782, 0.487], ["O", 0.9474, 0.0031, 0.4717], ["O", 0.9722, 0.4375, 0.7233], ["Si", 0.7437, 0.9601, 0.376], ["Al", 0.703, 0.9391, 0.7992], ["O", 0.0839, 0.6721, 0.5176], ["O", 0.7804, 0.4626, 0.6781], ["O", 0.8986, 0.0723, 0.3833], ["O", 0.5286, 0.1411, 0.3156], ["Al", 0.7323, 0.1694, 0.4364], ["O", 0.4131, 0.9869, 0.7071], ["Al", 0.6907, 0.5561, 0.52], ["O", 0.5469, 0.4594, 0.6599], ["O", 0.145, 0.6307, 0.2364], ["O", 0.2082, 0.8426, 0.6493], ["O", 0.1911, 0.2521, 0.6328], ["O", 0.3578, 0.8651, 0.466], ["Si", 0.3722, 0.6259, 0.3708], ["O", 0.8733, 0.2655, 0.3004], ["Si", 0.9685, 0.3075, 0.5864], ["Al", 0.7993, 0.1116, 0.2679], ["O", 0.806, 0.8505, 0.5529], ["O", 0.9536, 0.8317, 0.8037], ["Si", 0.0491, 0.7434, 0.6607], ["O", 0.4603, 0.9612, 0.6139], ["O", 0.3736, 0.7507, 0.6759], ["O", 0.1359, 0.9243, 0.4911], ["O", 0.6157, 0.8893, 0.5015], ["O", 0.9061, 0.6232, 0.2443], ["O", 0.1814, 0.0952, 0.2167], ["O", 0.9024, 0.3321, 0.636], ["O", 0.562, 0.7932, 0.8112], ["Al", 0.8066, 0.7549, 0.6082], ["O", 0.6079, 0.2184, 0.5767], ["Si", 0.9172, 0.4541, 0.6706], ["Si", 0.684, 0.7546, 0.7117], ["O", 0.867, 0.5734, 0.7917], ["O", 0.4553, 0.3624, 0.3244], ["Al", 0.7357, 0.4132, 0.7941], ["Al", 0.2155, 0.1681, 0.7756], ["Al", 0.9917, 0.9936, 0.8179], ["Al", 0.5042, 0.8721, 0.4545], ["Si", 0.6101, 0.6871, 0.427], ["Si", 0.9303, 0.5853, 0.5015], ["O", 0.3653, 0.532, 0.6439], ["O", 0.9013, 0.4908, 0.4548], ["Si", 0.6238, 0.4054, 0.693], ["Si", 0.2203, 0.0509, 0.5303], ["O", 0.6639, 0.2139, 0.484], ["O", 0.5674, 0.244, 0.6978], ["O", 0.7935, 0.2965, 0.7883], ["O", 0.5425, 0.564, 0.8354], ["Si", 0.5053, 0.0371, 0.2693], ["Si", 0.2541, 0.3995, 0.6098], ["O", 0.3491, 0.0415, 0.5477], ["Al", 0.554, 0.5308, 0.333], ["O", 0.1362, 0.8559, 0.2404], ["Si", 0.2227, 0.3966, 0.4346], ["O", 0.2797, 0.2049, 0.5124], ["O", 0.132, 0.2343, 0.4273], ["Si", 0.1169, 0.6535, 0.3665], ["O", 0.6435, 0.9999, 0.412], ["Si", 0.3882, 0.3645, 0.5153], ["O", 0.9164, 0.0877, 0.2384], ["O", 0.0376, 0.0763, 0.7519], ["Si", 0.3611, 0.8786, 0.661], ["O", 0.2555, 0.519, 0.7297], ["O", 0.3185, 0.5735, 0.8309], ["Al", 0.42, 0.2038, 0.3153], ["Si", 0.0656, 0.703, 0.2587], ["O", 0.2585, 0.0738, 0.3053], ["O", 0.0135, 0.4818, 0.3651], ["O", 0.3789, 0.4227, 0.5712], ["Al", 0.5527, 0.8147, 0.2855], ["O", 0.7675, 0.6938, 0.7365], ["O", 0.3919, 0.0462, 0.2333], ["O", 0.4484, 0.8824, 0.2883], ["O", 0.5368, 0.7005, 0.5737], ["O", 0.8754, 0.3176, 0.543], ["O", 0.7056, 0.9512, 0.3179], ["H", 0.1098, 0.5348, 0.2353], ["H", 0.6721, 0.4128, 0.2011], ["H", 0.2526, 0.3908, 0.2181], ["H", 0.6571, 0.7351, 0.2326], ["H", 0.5542, 0.0173, 0.7652], ["H", 0.588, 0.3421, 0.8713], ["H", 0.6912, 0.1505, 0.7866], ["H", 0.569, 0.7812, 0.912]]}, "definitions": "The barrier for holes is the channel's valence edge less the insulator's, and that for electrons is the insulator's conduction edge less the channel's. By our own rule, the glass's valence edge passes over one filled level for every 20 anions, which in oxides usually puts it 0.2 to 0.7 eV under the highest, and with nitrogen can put it further. Its conduction edge passes over up to as many empty levels that are spread over fewer than ten atoms.", "run_times": ["r²SCAN and HSE06 on the channel in our DFT code, 2 runs (3 to 12 atoms): 10 to 58 s each on 16 vCPUs (AMD EPYC).", "melt, quench and vibrations of the glass with PET-MAD, 6 runs (112 atoms): 2,626 to 3,510 s each on 4 vCPUs (AMD EPYC).", "r²SCAN relaxation of the glass in our DFT code, 6 runs (112 atoms): 91 to 248 s each on 16 vCPUs (AMD EPYC, Intel Xeon).", "levels of the glass in our DFT code, once with HSE06 and twice with dielectric-dependent PBE0, 6 runs (112 atoms): 170 to 353 s each on 16 vCPUs (AMD EPYC, Intel Xeon).", "melt and quench of the film with PET-MAD, 16 runs (152 atoms): 1,633 to 2,027 s each on 4 vCPUs (AMD EPYC).", "relaxation of the sheet on the film with PET-MAD and D3, 16 runs (188 atoms): 135 to 854 s each on 4 vCPUs (AMD EPYC, Intel Xeon).", "r²SCAN+rVV10 relaxation of the stack in our DFT code, 16 runs (188 atoms): 65 to 359 s each on 16 vCPUs (AMD EPYC, Intel Xeon)."]}